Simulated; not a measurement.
{"formula": "Sn3GeO8", "space_group": "Immm", "property": "point defect", "of": {"defect": "Ge on Sn's site", "site": ["Sn", "4f", 0.2494, 0.5, 0]}, "method": {"name": "HSE06 supercell at one k-point, with the atoms relaxed from where r²SCAN left them after a search in PBEsol, and corrected for its size, with r²SCAN's changes of energy in a larger supercell of 252 atoms", "program": "VASP 6.6.1, with our DFT code for the band gap and the permittivities, and pydefect 0.10.1 for the correction", "known_error": "This sort of defect wasn't checked systematically, but donors' levels deeper than 0.1 eV were 0.3 eV from measured ones on average, and anion vacancies' 0.5 eV; it binds localised holes less deeply than our study in r²SCAN, by up to 2 eV in the widest gaps; those tests had no larger supercell and no relaxation in the hybrid."}, "notes": ["An electron that might trap itself beside it wasn't sought. An element's sites are numbered in the order in which the structure lists them.", "The remaining notes are on the crystal's structure and ground state.", "The gap of an oxide of Zn, Cd, In or tetravalent Sn in r²SCAN is often half the real one."], "caution": "Some of these results are doubtful; see the notes after them.", "values": {"stable_charges": null, "transition_levels": null}, "structure": {"cell": {"a": 6.239, "b": 6.609, "c": 6.627}, "sites": [["Sn", "2a", 0, 0, 0], ["Sn", "4f", 0.2494, 0.5, 0], ["Ge", "2b", 0, 0.5, 0.5], ["O", "4g", 0, 0.3028, 0], ["O", "4h", 0, 0.2028, 0.5], ["O", "8m", 0.2675, 0, 0.1874]], "relaxed_in": "r²SCAN", "starting_structure": "an ordered model of a disordered alloy, made by putting other elements into a structure from the Materials Project or the Crystallography Open Database and relaxing it with the learned potential PET-OMat"}, "ground_state": {"method": "r²SCAN", "program": "our DFT code", "energy_above_hull_meV_per_atom": 35, "magnetic_order": "none"}, "notes_on_the_results": {"notes": ["Charges from +2 to −2 were calculated, in a supercell of 96 atoms whose images lie 11.2 Å apart. There, at one mean-value k-point, away from Γ, VASP relaxed 41 defect structures with PBEsol, and then, with r²SCAN, the best at each charge that the defect held. A relaxation stops, often at its first step in the second functional, once it is predicted to gain under 4 meV more in the first or 8 meV in the second, and that gain is counted. One that runs out of steps may have up to 50 meV left. The size correction (after Kumagai and Oba) uses a static permittivity of 10.2 to 13.8 by axis. Each of two sites of Sn had its own search through the charges. The numbers here are for the site Sn2, on which the defect costs least in r²SCAN, to within 0.1 eV, in mid-gap.", "VASP then relaxed the perfect cell and three of the defect's structures in HSE06, on the same lattice. The perfect cell's atoms moved by up to 0.01 Å, which gained 0.01 eV, and the defect's structures were given the same moves beforehand. The valence-band top is the perfect cell's highest level, moved by r²SCAN's step from its k-point to the true top. The gap of 2.89 eV is HSE06's by our DFT code on r²SCAN's structure, plus the 0.02 eV by which relaxing widened it at the cell's k-point. These values leave out spin–orbit coupling, which hardly changes the ground state's gap.", "With r²SCAN, VASP also relaxed the states that are stable or nearly so in a larger supercell, of 252 atoms whose images lie 14.6 Å apart, and corrected them likewise. That changed their energies by −0.04 eV at +2, −0.01 eV at +1 and −0.03 eV at 0. HSE06 wasn't run in that cell, and its energies at those charges are given the same changes.", "Its levels in HSE06 aren't settled, since the study in r²SCAN, with self-interaction taken out, traps a hole on it, and the hybrid binds it less than that study does, and by under 0.6 eV if at all, starting from a structure from that study.", "Counting from the valence-band top, the study from r²SCAN's energies, in HSE06's gap of 2.87 eV on r²SCAN's structure, has (+1/0) at 0.52 eV. That study's energy at a charge of +1 isn't plain r²SCAN's, whose self-interaction tends to spread a carrier. The trapped hole's energy is taken from its orbital, as calculated in the same structure without that carrier.", "These further numbers aren't settled. By HSE06's own states, at +2, +1 and 0, (+2/+1) lies 0.23 eV above the valence-band top, and (+1/0) lies 0.27 eV above the valence-band top."]}, "run_times": {"this_property": ["Our DFT code, r²SCAN single point (12 atoms, 4×4×4 k-mesh): 4 s on 4 vCPUs (AMD EPYC).", "Our DFT code, HSE06 single point (12 atoms, 4×4×4 k-mesh): 16 s on 16 vCPUs (AMD EPYC).", "Our DFT code, r²SCAN single point with band energies (12 atoms, 5×5×5 k-mesh, bands at 4 k-points): 7 s on 4 vCPUs (AMD EPYC).", "Our DFT code, r²SCAN DFPT Γ-point phonons, permittivity and Born charges with their ground state (12 atoms, 108 k-points, further k-points of its own for the field's response): 29 s on 16 vCPUs (AMD EPYC).", "pydefect, finite-size charge corrections, 54 runs: 1 to 5 s each on 4 vCPUs, summing to 2.0 min.", "Its runs, timed or not, include those on the perfect crystal, and the semilocal search for the defect's structures."]}}